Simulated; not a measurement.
{"formula": "Rb2PdF6", "space_group": "P6_3mc", "property": "lattice thermal conductivity", "of": {"temperature_K": 600}, "method": {"name": "the phonons' Boltzmann equation with three-phonon, four-phonon and isotope scattering, and wave-like tunnelling between branches, on forces from r²SCAN", "program": "The DFT code, phono3py 4.13 and FourPhonon 1.3, with our own scripts for the force constants", "known_error": "In our tests near 300 K, some in PBEsol, crystals that were too anharmonic for this method or had imaginary modes came out at 0.3 to 4 times the measured value."}, "notes": ["The crystal is taken as perfectly ordered, and any mixing of its elements on one kind of site, as in a solid solution, would usually lower the conductivity, and greatly if their masses differ widely.", "An element's sites are numbered in the order in which the structure lists them.", "Wavevectors q are in the reciprocal axes of the conventional cell.", "The remaining notes are on the crystal's structure and ground state.", "In our tests on compounds of Rh, Ir, Pd, Pt or Au with oxygen or a halogen, the gap in r²SCAN was typically 30 to 50% narrower than HSE06's, which may itself be too wide."], "caution": "Some of these results are doubtful; see the notes after them.", "values": {"conductivity_W_per_m_K": null}, "structure": {"cell": {"a": 5.972, "c": 9.681}, "sites": [["Rb", "2a", 0, 0, 0], ["Rb", "2b", "1/3", "2/3", 0.2291], ["Pd", "2b", "1/3", "2/3", 0.8476], ["F", "6c", 0.178, 0.822, 0.7385], ["F", "6c", 0.484, 0.516, 0.9626]], "relaxed_in": "r²SCAN", "starting_structure": "a calculated one from the Materials Cloud three-dimensional crystals database, as copied in the data set Massive Atomic Diversity"}, "ground_state": {"method": "r²SCAN", "program": "dft", "energy_above_hull_meV_per_atom": 0, "magnetic_order": "none"}, "notes_on_the_results": {"notes": ["The conductivity isn't settled, since at 600 K the calculated widths of its phonons are on average 19.3% of their frequencies, counting none as over 100%, and we trust this perturbation theory only up to 8%. Without four-phonon scattering, whose calculated rates are unsure once they are so high, the mean width would be 2.4%. The fitted force constants give no imaginary phonon.", "The solution itself came to 0.54 W/(m K), as a mean over directions. That and the figures below may be far off, and count as no values. In our tests, crystals that were too anharmonic mostly came out at 0.4 to 0.9 times their measured conductivities, but CuI at 4 times. The force constants were fitted to the forces in 78 randomly displaced supercells, with Born charges found by perturbation theory with r²SCAN.", "By direction, the solution came to 0.57 W/(m K) in the plane of a and b, and 0.47 along c.", "The heat capacity is 2.39 MJ/(m³ K). In displacements as large as classical thermal motion's, the cubic forces are 28% of the harmonic ones. The strongest bonds set that figure, which says little of a loosely held atom. Over all the modes, most of which carry little heat, the phonons' widths are on average 19.3% of their frequencies, and would be 2.4% without four-phonon scattering. Four-phonon collisions make 30% of the scattering of those that carry the heat.", "Half of the heat is carried by phonons below 37 cm⁻¹, and nine tenths below 64, in a spectrum that reaches 622 and whose widest gap runs from 295 to 535. Half is carried by free paths of over 2.7 nm, in modes that hold 1.1% of the heat capacity. Half is carried by phonons that are faster than 1.6 km/s, and half by those that live longer than 1.5 ps. These medians follow whichever modes still carry the heat, so more scattering can raise them.", "By frequency, in steps of 20 cm⁻¹ from zero, the shares of the heat are 13, 43, 33, 5, 1 and 2%, with 3% above 120. By branch, counted from the lowest at each wavevector, the first 6 carry 20, 24, 26, 11, 9 and 2%, and the other 48 together 9%.", "These are the 8 modes with the largest shares of the heat on this mesh of 405 wavevectors, each with its number of equivalent wavevectors, its frequency, speed and lifetime, and their joint share: branch 3 at q = (1/9, 0, 0), ×6, 23 cm⁻¹, 3.1 km/s, 4.3 ps, 6.5%; branch 3 at q = (1/9, 0, 1/5), ×12, 30 cm⁻¹, 2.9 km/s, 2.6 ps, 6.1%; branch 2 at q = (1/9, 0, 0), ×6, 12 cm⁻¹, 1.7 km/s, 6.8 ps, 3.2%; branch 2 at q = (1/9, 0, 1/5), ×12, 17 cm⁻¹, 1.7 km/s, 3.5 ps, 2.7%; branch 1 at q = (1/9, 0, 1/5), ×12, 17 cm⁻¹, 1.7 km/s, 3.5 ps, 2.7%; branch 1 at q = (1/9, 0, 0), ×6, 12 cm⁻¹, 1.6 km/s, 6.0 ps, 2.6%; branch 3 at q = (1/9, 1/9, 1/5), ×12, 42 cm⁻¹, 2.6 km/s, 1.5 ps, 2.2%; branch 4 at q = (2/9, 0, 1/5), ×12, 48 cm⁻¹, 2.5 km/s, 1.4 ps, 2.0%. The modes nearest Γ also stand for the longer waves that the mesh misses, so their shares, and those of the lowest frequencies, depend on the mesh. The four-phonon rates are sampled at random, so the lifetime and share of a mode that is scattered mostly that way can be far off.", "It would be 42% higher without four-phonon scattering, the same with one isotope of each element, and the same by relaxation times. Tunnelling between modes gives 57% of it, or 0.30 W/(m K), which is left out of the shares of the heat above. Our own correction for the longest sound waves, which phono3py's mesh samples poorly, gives 5% of the conductivity. In grains of 100 nm, whose walls scatter every phonon, it is 0.52 W/(m K), or 96% as much. That includes 0.30 W/(m K) of tunnelling, which was calculated again with the walls' scattering added to the modes' widths. Of the heat in those grains, tunnelling aside, half is carried below 38 cm⁻¹ and nine tenths below 64, and the lowest three branches carry 69%. With tunnelling, the conductivity within such a grain is 0.55 W/(m K) along a, 0.55 along b and 0.46 along c. Tunnelling isn't calculated again for the mean values without four-phonon scattering and with one isotope of each element, but is held at 0.30 W/(m K).", "By the fitted force constants, the lowest optical mode at Γ is 43 cm⁻¹, moving the atoms mostly perpendicular to c, with 35% of its kinetic energy on Rb (22% on Rb2 and 13% on Rb1), 33% on F (19% on F1 and 14% on F2) and 32% on Pd; and the lowest mode of the waves that double the cell, at A, is 27 cm⁻¹, moving the atoms mostly perpendicular to c, with 42% of its kinetic energy on Rb (22% on Rb2 and 20% on Rb1), 30% on F (16% on F1 and 15% on F2) and 28% on Pd. Under 40 cm⁻¹ the fit can be off by tens of cm⁻¹, and can hide a weak instability. A mode can be low because its atoms are heavy, so these shares needn't show which atom is held most loosely.", "At 600 K its phonons are strongly damped. Heat then also shifts their frequencies, which is left out, and can change the value by a third or more.", "A separate calculation of its harmonic spectrum, by frozen waves, found no imaginary mode at its own wavevectors."]}, "run_times": {"this_property": ["Drawing of randomly displaced supercells: 2 s on 4 vCPUs (AMD EPYC).", "r²SCAN single point, 76 runs: from 8 s (72 atoms, 4 k-points) to 21 s (90 atoms, 6 k-points) on 16 vCPUs (AMD EPYC), summing to 15 min.", "r²SCAN single point, 6 runs (54 atoms, 4 k-points): 17 to 18 s each on 4 vCPUs (AMD EPYC), summing to 1.7 min.", "r²SCAN DFPT permittivity and Born charges with their ground state (18 atoms, 75 k-points, further k-points of its own for the field's response): 16 s on 16 vCPUs (AMD EPYC).", "phono3py and FourPhonon, phonon Boltzmann transport with three-phonon scattering and randomly sampled four-phonon processes, after a fit of force constants to given forces (18 atoms, 405 three-phonon q-points): 3.4 min on 16 vCPUs (AMD EPYC).", "Together these used 5.2 vCPU-hours."]}}